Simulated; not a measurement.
{"step": "CH3O* → HCHO* + H*", "face": "η₂-CuAl(001)", "about": "Part of a network of reactions for the thermal atomic layer deposition of CuAl on itself. The slab was cut from the crystal at rev-vdW-DF2's lattice (a = 12.064, b = 4.085, c = 6.914 Å), and is 11.3 Å thick, with its lowest 70% of atoms held and Al and Cu outermost. That cell is monoclinic, with β = 124.9°. In rev-vdW-DF2 it had the lowest surface energy of 43 endings of 6 low-index faces that aren't polar, each in its smallest cell, at chemical potentials midway between those of the film's equilibria with its two neighbouring solids. In rev-vdW-DF2's tests of this slab with Cl, CO and an adatom, a finer k-mesh than the energies' moved an energy of adsorption by up to 0.02 eV (1.6%), a wider cell (where the site was the same) by 0.01 eV (1.1%), and more held layers by 0.05 eV (3.6%), where the percentages are of those energies' mean size. The film is taken to be this form of the crystal, though it may grow in another, or be amorphous.", "method": "Plane-wave PAW DFT in our DFT code. rev-vdW-DF2 made the structures and vibrations, from starts that learned potentials proposed, and r²SCAN+rVV10, optB88-vdW and RPBE are single points on those structures. optB88-vdW is close kin to rev-vdW-DF2, so their agreement shows little, and RPBE has no dispersion, so it binds large fragments too weakly. A star marks what is adsorbed. Each fragment is alone in its cell on a clean face, where a film that grows is crowded and rough. Energies are electronic, with no zero-point energy unless they say so. The slab is Al60Cu55, with its lowest 80 atoms held, in a cell of 1.23 nm² by 27.5 Å, with a dipole correction. Its k-mesh is 2×2 shifted for structures and 3×3 shifted for energies, which are extrapolated from a Gaussian smearing of 0.2 eV. Each energy had a search for lower electronic states. rev-vdW-DF2's also tested for a magnet, and the other methods have spin only where it found one. Wavenumbers are with the slab held still, so by the reduced mass the stretch of a bond to one of its atoms is too low, by up to about half where that atom is much the lighter. Reactants and products are each at their lowest found, and apart, from runs that aren't among those timed here. Atoms count as bonded within 1.22 times the sum of their covalent radii plus 0.1 Å, and hollows of different stacking aren't told apart.", "search": "The learned potential PET-MAD began 18 scans and 40 guesses with the bonds half made, and refined the lowest, which it also tried at 24 other places. Another learned potential climbed from 32 copies of the lowest tops. DFT tried 3 of the lowest paths, and a lower one may exist. Moves between sites and conformers are taken to be faster than the step. One calculator jumped between all these structures, which is the likely cause of any warning on its trajectory's energy.", "known_errors": ["Against 15 barriers of small molecules on Ru, Rh, Ir and NiAl, derived from measurements (three are those of functionals that match molecular beams, one of them RPBE), the mean absolute error was 0.41 eV (46% of the mean size) in rev-vdW-DF2, 0.50 (55%) in r²SCAN+rVV10, 0.35 (39%) in optB88-vdW and 0.16 (18%) in RPBE. On average rev-vdW-DF2 put the 7 from the gas 0.56 eV (77%) too low, the 5 splittings on the surface 0.29 eV (31%) too low and the 3 recombinations 0.28 eV (22%) too high. In rev-vdW-DF2, 29 differences between them of over 0.2 eV (0.87 on average) were 58% off, and 86% had the right sign. So rev-vdW-DF2 missed our pass mark (0.2 eV and 25%, with differences under 50% off and 85% right in sign). RPBE met it. Trends between faces are barely tested. No measured case had a halogen, a precursor or a large ligand, or was on Mo or a silicide.", "A random 162 steps were searched again on PET-MAD alone, about three times as hard and from another seed. In rev-vdW-DF2 its top was over 0.1 eV lower (about 14% of a typical barrier) in 24, and that much higher in 11. Only 10 of the lower ones were converged saddles that lead to the products, and those were at most 0.5 eV lower.", "As a test of the program alone, VASP made r²SCAN+rVV10 single points on the same structures for 1099 steps of smaller fragments without spin. Its barriers differed from our DFT code's by a mean 0.004 eV (0.6% of their mean size), and by at most 0.03."], "outcome": "The top is a saddle that was converged on DFT's forces, with a negative curvature along its mode. DFT relaxations from its two sides gave the structures before and after it. Those could stop at 0.05 eV/Å, so either may be a shelf and no true minimum.", "top_above_the_reactants_eV": {"rev-vdW-DF2": 1.4, "r²SCAN+rVV10": 1.42, "optB88-vdW": 1.46, "RPBE": 1.47, "range": "0.07 eV, 5% of their mean size (0.06 eV without RPBE)"}, "reaction_energy_eV": {"rev-vdW-DF2": 0.35, "r²SCAN+rVV10": 0.46, "optB88-vdW": 0.26, "RPBE": 0.41, "range": "0.20 eV, 54% of their mean size (0.20 eV without RPBE)", "signs": "agree"}, "rates": {"about": "By transition-state theory, at kT/h over the highest in free energy of the top and the two sides, with no tunnelling, diffusion or count of equivalent paths. Where two fragments meet, a constant is per site, and is to be multiplied by both coverages. The adsorbate's atoms vibrate harmonically on a rigid slab, with imaginary modes and those under 50 cm⁻¹ raised to that, which understates the entropy of what is loosely bound.", "°C": [200, 300, 400], "forward": {"rev-vdW-DF2_zero_point_change_to_the_top_eV": -0.19, "rev-vdW-DF2_prefactor_over_the_top_at_300_°C_per_s": "1.7e+12", "log10_rate_constant_per_s": {"rev-vdW-DF2": [-0.7, 1.6, 3.2], "r²SCAN+rVV10": [-1.0, 1.4, 3.0], "optB88-vdW": [-1.3, 1.1, 2.8], "RPBE": [-1.5, 0.9, 2.6], "range": [0.8, 0.7, 0.6], "range_without_RPBE": [0.6, 0.5, 0.4]}}, "backward": {"rev-vdW-DF2_zero_point_change_to_the_top_eV": -0.03, "rev-vdW-DF2_prefactor_over_the_top_at_300_°C_per_s": "6.1e+12", "log10_rate_constant_per_s": {"rev-vdW-DF2": [2.0, 3.9, 5.2], "r²SCAN+rVV10": [2.8, 4.6, 5.8], "optB88-vdW": [0.4, 2.6, 4.1], "RPBE": [1.8, 3.7, 5.1], "range": [2.4, 2.0, 1.7], "range_without_RPBE": [2.4, 2.0, 1.7]}}}, "in_rev-vdW-DF2": {"apart": {"CH3O*": "O to 2 Al", "HCHO*": "C to 1 Al; O to 1 Al", "H*": "H to 1 Al"}, "along_the_path": {"before": {"eV_against_the_top_on_the_structures_mesh": -1.25, "parting_C1–H3_Å": 1.13, "bonded": "O to 1 Al"}, "top": {"eV_against_the_top_on_the_structures_mesh": 0.0, "parting_C1–H3_Å": 1.75, "bonded": "C to 1 Al; H to 1 Al and 1 Cu; O to 1 Al"}, "after": {"eV_against_the_top_on_the_structures_mesh": -0.65, "parting_C1–H3_Å": 2.74, "bonded": "C to 1 Al; H to 1 Al and 1 Cu; O to 1 Al"}}, "at_the_top": {"bonds_to_the_slab_Å": {"C1–Al(s)": [2.39], "H3–Al(s)": [1.75], "H3–Cu(s)": [1.79], "O5–Al(s)": [1.8]}, "own_bonds_Å": {"C1–H2": 1.11, "C1–H4": 1.1, "C1–O5": 1.35}, "bader_charge_e": -1.28, "bader_charges_e": {"C1": 0.33, "H2": 0.01, "H3": -0.33, "H4": 0.04, "O5": -1.33}, "work_function_eV": {"clean": 4.09, "with_it": 4.15}, "d_band_centre_of_the_bonded_atoms_when_clean_eV": -3.45, "largest_move_of_a_slab_atom_Å": 0.45, "wavenumbers_cm-1": "903i 123 177 235 316 427 662 741 924 1149 1185 1345 1431 2842 2991", "structure_Å": "C1 0.00 0.00 2.05; H2 -0.60 0.93 2.07; H3 -0.37 -1.49 1.21; H4 -0.13 -0.58 2.97; O5 1.29 0.15 1.67; Al(s) -1.35 -0.50 0.15; Cu(s) -0.35 -2.80 -0.01; Al(s) 1.88 0.95 0.17"}}, "run_times": ["a search for a fragment's poses with the learned potential PET-MAD (120 atoms): 282 s on 16 vCPUs (AMD EPYC).", "a search for a step's saddles with the learned potential PET-MAD (120 atoms): 1,330 s on 16 vCPUs (Intel Xeon).", "rev-vdW-DF2 search for a saddle and its ends in our DFT code, with the learned potential PET-MAD choosing the steps, 2 runs (120 atoms): 798 to 803 s each on 16 vCPUs (AMD EPYC, Intel Xeon).", "rev-vdW-DF2 relaxation of a slab in our DFT code (115 atoms): 109 s on 16 vCPUs (Intel Xeon).", "rev-vdW-DF2 single point on a slab in our DFT code, with a search for lower electronic states, 3 runs (115 to 120 atoms): 61 to 696 s each on 16 vCPUs (AMD EPYC, Intel Xeon).", "r²SCAN+rVV10 single point on a slab in our DFT code, with a search for lower electronic states, 2 runs (115 to 120 atoms): 171 to 515 s each on 16 vCPUs (AMD EPYC, Intel Xeon).", "optB88-vdW single point on a slab in our DFT code, with a search for lower electronic states, 2 runs (115 to 120 atoms): 72 to 266 s each on 16 vCPUs (AMD EPYC, Intel Xeon).", "RPBE single point on a slab in our DFT code, with a search for lower electronic states, 2 runs (115 to 120 atoms): 43 to 68 s each on 16 vCPUs (AMD EPYC, Intel Xeon).", "searches for saddles and their ends with a learned potential, and not DFT (120 atoms): 44 s on one shared H100.", "rev-vdW-DF2 force constants of an adsorbate by finite differences in our DFT code (120 atoms): 613 s on 16 vCPUs (AMD EPYC)."]}